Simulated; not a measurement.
{"formula": "CsKCoI4", "space_group": "P2_1/m", "property": "altermagnetism and spin splitting", "method": {"name": "r²SCAN+U+rVV10 (U = 2.3 eV on Co)", "program": "dft", "known_error": "Its classing of a given order agreed with a second analysis for all 137 antiferromagnets in our tests, so it is as sure as the calculated order and structure."}, "notes": ["These values belong to the calculated collinear order, which may well not be the real one, and another order would have others.", "In the calculated order, spins are opposed in half of the Co–Co pairs at 6.46 Å and in half at 7.20 Å. The real crystal's pattern can be another.", "The values leave out spin–orbit coupling.", "The remaining notes are on the crystal's structure and ground state.", "In our tests on five chlorides and bromides, the gap in r²SCAN with a U was up to 1.5 eV too narrow.", "With spin–orbit coupling a gap in r²SCAN+U+rVV10 is usually too narrow, so it needn't be nearer the real one than the gap without.", "r²SCAN+U+rVV10 can choose the wrong magnetic order, or give one to a crystal that really has none."], "caution": "The crystal's structure or ground state is in some doubt; see the notes after the results.", "values": {"is_altermagnet": false, "largest_spin_moment_within_a_sphere_μB": 2.57}, "structure": {"cell": {"a": 7.295, "b": 8.105, "c": 10.767, "beta": 111.71}, "sites": [["Cs", "2e", 0.2114, 0.25, 0.418], ["K", "2e", 0.2987, 0.25, 0.9593], ["Co", "2e", 0.6868, 0.25, 0.7965], ["I", "2e", 0.888, 0.25, 0.0531], ["I", "2e", 0.8922, 0.25, 0.6441], ["I", "4f", 0.4589, -0.0082, 0.7435]], "relaxed_in": "r²SCAN+U+rVV10 (U = 2.3 eV on Co)", "starting_structure": "a calculated one from the Alexandria database"}, "ground_state": {"method": "r²SCAN+U+rVV10", "program": "dft", "energy_above_hull_meV_per_atom": 0, "magnetic_order": "antiferromagnetic"}, "notes_on_the_results": {"notes": ["It isn't an altermagnet, since a translation takes one spin's atoms to the other's, which makes the two spins' bands the same at every k-point. None of the orders that were searched is one.", "The remaining notes are on the crystal's structure and ground state.", "The ground state's band edges weren't searched for again with spin–orbit coupling, so its gap with that may be too wide."]}}